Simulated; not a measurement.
{"formula": "Mn2CrAl", "space_group": "P4/mmm", "property": "optical response and colour of a metal", "method": {"name": "r²SCAN", "program": "dft", "known_error": "In our tests on 21 metals, its reflectance near 633 nm missed the measured one by 4 percentage points in the median, but by 19 to 28 in copper, TiN and AuAl₂, and in an earlier test by 38 in VN."}, "notes": ["The spectrum is that of independent particles, without local fields or spin–orbit coupling. The free electrons' damping isn't calculated, but taken as 0.1 eV. The transitions between bands are smeared by 0.1 eV, and their lifetimes, which would smooth peaks and dips, are left out.", "A reflectance is a flat surface's at normal incidence, and the colour is that of its mirror reflection in daylight. They and ε are means over polarisations. The film is free-standing and has that mean ε, and the sunlight is AM1.5G. The sphere is far smaller than the wavelength, and a value for a range is a mean over photon energy. The dip is the lowest clear local minimum from 390 to 750 nm, and its place is only rough.", "These are the figures of the magnetic order that is given, and can change much with that order. The plasma energy and colour can be far off if the moments are false.", "The lowest plasmon is taken as the first energy at which ε₁ rises through zero with an ε₂ under 2, or under 5 if that zero is sharp. The strongest peak of energy loss can lie far higher. Over 8 eV ε₁ often grazes zero, so the plasmon can be many eV wide, and another zero could have counted. Its energy hasn't been tested against measurement.", "The remaining notes are on the crystal's structure and ground state.", "r²SCAN puts the magnetic metals Cr, Fe and Co too low in energy beside many of their compounds, so one that has been made can seem unstable, most of all where that element is among its competing phases.", "r²SCAN can give a metal moments that are too large, or that the real one lacks, and can choose the wrong order.", "r²SCAN's large moments on Mn made several metals' volumes over 5% too large in our tests."], "structure": {"cell": {"a": 3.101, "c": 5.954}, "sites": [["Mn", "2g", 0, 0, 0.243], ["Cr", "1c", 0.5, 0.5, 0], ["Al", "1d", 0.5, 0.5, 0.5]], "relaxed_in": "r²SCAN", "starting_structure": "a calculated one from the Open Quantum Materials Database"}, "values": {"unscreened_plasma_energy_of_free_electrons_eV": 4.35, "least_unscreened_plasma_energy_over_polarisations_eV": 3.66, "polarisation_of_plasmon_and_onset": "across c", "lowest_plasmon_eV": 16.04, "interband_onset_eV": null, "reflectance_percent": {"450 nm": 48, "550 nm": 47, "633 nm": 47, "650 nm": 47}, "permittivity_at_633_nm": {"ε1": 3.4, "ε2": 16}, "dip_in_reflectance": {"wavelength_nm": 610, "reflectance_percent": 46}, "interband_ε2": {"0.5 eV": 17, "0.75 eV": 16, "1 eV": 28, "1.25 eV": 25, "1.5 eV": 22, "2 eV": 16, "3 eV": 16, "5 eV": 9.5}, "colour_CIELAB": {"L*": 74, "a*": 0, "b*": -1, "C*": 1}, "sunlight_absorbed_by_an_opaque_piece_percent": 46, "daylight_through_a_10_nm_film_percent": 26, "width_of_hyperbolic_range_eV": 0.0, "absorption_of_a_small_sphere_in_water_um2_per_um3": {"400 to 700 nm": 14, "700 to 1350 nm": 5.8}, "mean_interband_ε2_from_800_to_2500_nm": 22}, "ground_state": {"method": "r²SCAN", "program": "dft", "energy_above_hull_meV_per_atom": 46, "magnetic_order": "ferrimagnetic"}, "notes_on_the_results": {"notes": ["The free electrons' plasma energy is 4.35 eV (4.7 across c and 3.7 along c). The plasmon is given for light polarised across c, where the crystal conducts best. That polarisation's ε₁ first rises through zero at 0.92 eV, but with an ε₂ of 22 that is too damped to count as a plasmon. The lowest zero that is sharp, or has little loss, is the plasmon at 16.04 eV.", "Up to 8 eV, the mean ε₂ of the transitions between bands has a local peak of 34 at 1.1 eV. For light polarised across c, the ε₂ of the transitions between bands is already over 1 at 0.3 eV, the lowest energy that is looked at, so no onset is given. A clear window, in which it stays under 1 just above the plasmon, is looked for only where the plasmon lies under 5 eV.", "At 633 nm, depending on the polarisation, it reflects 46% across c and 48% along c, a contrast of 2 points.", "The absorption of a small sphere of it in water has no strong, clear peak between 0.5 and 5 eV, but rises to 58 μm² per μm³ by 5 eV. The sphere's plasmon needs ε₁ near −3.5 and a small ε₂.", "From 4.43 eV to 4.94 eV, ε₁ is negative for one polarisation and positive for another, and that is the widest of several such stretches. But to count as hyperbolic it has to be larger in size than ε₂ in both, and no such range is 0.05 eV wide. Within that stretch it comes nearest at 4.56 eV, where ε is −2.4 + 10i across c and 0.96 + 9.5i along c.", "The remaining notes are on the crystal's structure and ground state.", "The crystal lies 46 meV per atom above another structure of this formula, one from the Materials Project in space group Fm-3m."]}, "run_times": {"this_property": ["r²SCAN single point with independent-particle optics (4 atoms, 3,600 k-points, 1,800-point k-mesh for the optics, 61 bands, k·p interpolation between the k-points, spin-polarised): 1.7 min on 4 vCPUs (AMD EPYC)."]}}